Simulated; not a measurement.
{"formula": "LaPd2PtSi", "space_group": "P4mm", "property": "relaxed structure and formation energy", "method": {"name": "r²SCAN", "program": "our DFT code", "known_error": "On alloys and other crystals with few anions or none in our tests, it missed measured formation enthalpies by 0.05 eV per atom and volumes by 1.5% on average. Its competing phases and elements may have used any of our builds. Put on one zero, their energies agreed within 0.13 meV per atom in nine of ten, but about one magnetic run in fifty ended in another state."}, "notes": ["A learned potential took the relaxation's first steps, and DFT finished it. No distortion of lower symmetry was looked for, except any that an order of spins or orbitals brings, so the crystal may be unstable against one.", "The values with spin–orbit coupling rest on a further run, with no atom moved. All the others leave it out. In our tests on six compounds, our DFT code and VASP differed by 0.01 eV per atom on average in the coupling's effect on the formation energy.", "The hull is built from a list of measured and predicted phases of these elements, in the same method. Most of those were relaxed by a learned potential and then loosely by DFT, which in a few left the potential's cell as it was.", "In our tests the cohesive energies of 22 transition metals missed by 0.4 eV per atom on average, and a compound carries its elements' errors in proportion.", "The states at the Fermi level are averaged over about 0.1 eV.", "The formation energy is relative to double hcp La, fcc Pd (ferromagnetic in r²SCAN, unlike the real metal; the moments lower that metal by about 10 meV per Pd atom), fcc Pt and diamond Si."], "structure": {"cell": {"a": 4.18, "c": 5.397}, "sites": [["La", "1a", 0, 0, 0], ["Pd", "2c", 0.5, 0, 0.4922], ["Pt", "1b", 0.5, 0.5, 0.1414], ["Si", "1b", 0.5, 0.5, 0.7086]], "relaxed_in": "r²SCAN", "before_relaxation": {"source": "a calculated one, made by putting other elements into a structure from the Materials Project or the Crystallography Open Database and relaxing it with the learned potential PET-OMat", "space_group": "P4mm", "cell": {"a": 4.204, "c": 5.405}, "sites": [["La", "1a", 0, 0, 0], ["Pd", "2c", 0.5, 0, 0.4925], ["Pt", "1b", 0.5, 0.5, 0.1432], ["Si", "1b", 0.5, 0.5, 0.7109]]}}, "values": {"formation_energy_eV_per_atom": -1.03, "energy_above_hull_meV_per_atom": 0, "cohesive_energy_eV_per_atom": 5.53, "band_gap_eV": 0.0, "states_at_fermi_level_per_eV_per_atom": 0.53, "unenhanced_sommerfeld_coefficient_mJ_per_K2_per_mol_of_atoms": 1.25, "density_g_per_cm3": 10.12, "volume_Å3_per_atom": 18.86, "magnetic_order": "none", "formation_energy_with_spin_orbit_eV_per_atom": -1.014, "band_gap_with_spin_orbit_eV": 0.0, "states_at_fermi_level_with_spin_orbit_per_eV_per_atom": 0.55, "dimensions_of_bonding": 3, "is_polar": true, "nearest_neighbours_Å": {"Pt–Si": 2.34, "Pd–Si": 2.39, "La–Pt": 3.05}, "neighbours": {"La": "4 Pt at 3.05 Å, 4 Si at 3.35 Å and 8 Pd (4 at 3.38 and 4 at 3.45 Å)", "Pd": "2 Si at 2.39 Å (122° apart), 2 Pt at 2.82 Å, 4 Pd at 2.96 Å and 4 La (2 at 3.38 and 2 at 3.45 Å)", "Pt": "1 Si at 2.34 Å, 4 Pd at 2.82 Å and 4 La at 3.05 Å", "Si": "1 Pt at 2.34 Å, 4 Pd at 2.39 Å and 4 La at 3.35 Å [1 more Pt at 3.06 Å]"}, "lowest_mixture_of_other_formulas": [{"formula": "LaPt2Si", "space_group": "Cmcm", "share_of_atoms": 0.378, "formation_energy_eV_per_atom": -1.232, "structure_is_from": "OQMD"}, {"formula": "La2Pd6Si", "space_group": "R-3m", "share_of_atoms": 0.317, "formation_energy_eV_per_atom": -0.899, "structure_is_by_analogy": true}, {"formula": "La3Pd20Si6", "space_group": "Fm-3m", "share_of_atoms": 0.269, "formation_energy_eV_per_atom": -0.812, "structure_is_from": "the Materials Project"}, {"formula": "La2PdPt3Si4", "space_group": "P-4m2", "share_of_atoms": 0.037, "formation_energy_eV_per_atom": -1.155, "structure_is_from": "Alexandria"}], "energy_above_that_mixture_meV_per_atom": -19}, "notes_on_the_results": {"notes": ["Another structure of this formula, one built by analogy with a form of LaPtAl₂Si, in space group I4mm, lies 14 meV per atom above the crystal.", "No lower state came from starting with parallel or opposed spins."]}, "run_times": {"relaxation_and_ground_state": ["The learned potential PET-MAD, first guess at the structure, which DFT may not use (5 atoms): 10 s on 4 vCPUs (AMD EPYC).", "Our DFT code, r²SCAN single point, 13 runs: from 7 s (5 atoms, 96 k-points, spin-polarised) to 28 s (10 atoms, 180 k-points, spin-polarised, light settings) on 4 vCPUs (AMD EPYC), summing to 3.2 min.", "Our DFT code, r²SCAN relaxation (5 atoms, 392 k-points, 6 steps): 17 s on 4 vCPUs (AMD EPYC).", "Our DFT code, r²SCAN single point with band energies (5 atoms, 490 k-points, bands at 205 k-points): 14 s on 4 vCPUs (AMD EPYC).", "Our DFT code, r²SCAN single point with density of states (5 atoms, 216 k-points, 1,728-point k-mesh for the density of states): 13 s on 4 vCPUs (AMD EPYC).", "Our DFT code, r²SCAN+SOC single point with density of states (5 atoms, 216 k-points, 1,728-point k-mesh for the density of states): 16 s on 16 vCPUs (AMD EPYC).", "Together these used 21 vCPU-minutes."]}}